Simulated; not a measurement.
{"formula": "Tl2CeSb2S6", "space_group": "C2/m", "property": "phonon spectrum", "method": {"name": "harmonic phonons by finite displacements in r²SCAN+rVV10", "program": "Our DFT code for the forces and phonopy 4.13 for the dynamical matrices, with our own scripts for the force constants, their interpolation and the sums", "known_error": "In our tests of r²SCAN, 11 of 136 crystals with a measured structure had an imaginary mode, and in 7 crystals whose lowest mode was at 20i to 73i cm⁻¹, VASP's lay within 9 cm⁻¹ of it. Those tests had phonopy's usual interpolation, and not this one, which hasn't been tested against measurement. It's least sure for the softest sound waves, which it can make too stiff or too soft, above all in layers, chains or molecules."}, "notes": ["The force constants are from frozen waves at 6 distinct wavevectors, on a superlattice that is at least 13 Å across.", "The LO–TO splitting is from Born charges and ε∞ found by perturbation theory in our DFT code with r²SCAN.", "The optical frequencies at Γ are without the shift of the longitudinal modes.", "The zone's boundary is listed only where a wave doubles the cell.", "A negative frequency is an imaginary one.", "Wavevectors q are in the reciprocal axes of the conventional cell. After ≡ comes the shortest equivalent one.", "The vibrations are calculated without spin–orbit coupling, which can shift them with such heavy atoms.", "The remaining notes are on the crystal's structure and ground state.", "r²SCAN leaves the 4f electron of trivalent Ce at the Fermi level, which can make an insulator a metal. A partly filled 4f shell has several states in r²SCAN, and a calculation can end in one that is up to 0.1 eV per atom above the lowest.", "Without spin–orbit coupling, a narrow gap in r²SCAN+rVV10 of a compound of Sb, Te, Hg or Tl can be too wide as well as too narrow."], "caution": "Some of these results are doubtful; see the notes after them.", "structure": {"cell": {"a": 6.916, "b": 12.09, "c": 7.708, "beta": 107.96}, "sites": [["Tl", "4g", 0, 0.1671, 0], ["Ce", "2c", 0, 0, 0.5], ["Sb", "4h", 0, 0.3322, 0.5], ["S", "4i", 0.2622, 0, 0.2975], ["S", "8j", 0.2324, 0.167, 0.6994]], "relaxed_in": "r²SCAN+rVV10", "starting_structure": "a calculated one from the Alexandria database"}, "values": {"has_imaginary_modes": true, "most_imaginary_frequency_cm-1": -48, "most_imaginary_at": "Γ", "highest_frequency_cm-1": 286, "optical_frequencies_at_gamma_cm-1": [-48, 42, 42, 44, 44, 49, 55, 68, 76, 89, 109, 111, 113, 128, 140, 149, 150, 159, 190, 197, 201, 202, 212, 214, 221, 226, 235, 242, 244, 275], "highest_longitudinal_frequency_at_gamma_cm-1": 286, "frequencies_at_zone_boundary_cm-1": {"q = (1, 0, 0) ≡ (0, 1, 0)": [-48, 27, 31, 34, 37, 38, 43, 49, 57, 68, 69, 74, 79, 97, 103, 120, 126, 139, 145, 159, 160, 198, 201, 202, 207, 215, 218, 229, 230, 235, 238, 268, 285], "q = (1/2, 1/2, 1/2)": [-45, 29, 32, 37, 38, 38, 40, 56, 61, 61, 69, 74, 89, 100, 103, 111, 115, 138, 143, 162, 172, 192, 200, 206, 208, 215, 216, 224, 232, 235, 242, 263, 280], "q = (1/2, 1/2, 0)": [-33, 23, 34, 36, 39, 41, 46, 53, 62, 63, 71, 73, 99, 107, 111, 114, 121, 138, 150, 170, 178, 184, 198, 202, 208, 209, 216, 226, 236, 244, 245, 256, 281], "q = (1, 0, 1/2) ≡ (0, 1, 1/2)": [-32, 25, 28, 34, 36, 41, 47, 59, 61, 67, 70, 75, 101, 102, 106, 118, 123, 152, 152, 163, 172, 185, 201, 204, 207, 208, 213, 232, 234, 242, 246, 251, 279], "q = (0, 0, 1/2)": [-16, 31, 32, 33, 38, 42, 43, 44, 57, 66, 66, 79, 101, 108, 110, 117, 134, 135, 153, 163, 169, 187, 189, 206, 206, 209, 218, 224, 225, 231, 235, 274, 277]}, "dispersion_cm-1": {"(ζ, 0, 0)": {"ζ = 0": [-48, 0, 0, 0, 41, 42, 44, 44, 49, 55, 68, 76, 109, 111, 113, 122, 140, 149, 150, 158, 186, 197, 198, 201, 203, 212, 214, 221, 226, 242, 243, 275, 275], "ζ = 1/2*": [-15, 31, 31, 36, 40, 41, 43, 57, 68, 70, 72, 73, 90, 95, 117, 117, 130, 141, 151, 167, 185, 192, 192, 196, 203, 211, 213, 226, 230, 239, 246, 261, 282], "ζ = 1": [-48, 27, 31, 34, 37, 38, 43, 49, 57, 68, 69, 74, 79, 97, 103, 120, 126, 139, 145, 159, 160, 198, 201, 202, 207, 215, 218, 229, 230, 235, 238, 268, 285]}, "(0, ζ, 0)": {"ζ = 0": [-48, 0, 0, 0, 42, 43, 44, 44, 49, 55, 68, 76, 89, 109, 113, 128, 132, 149, 150, 159, 190, 192, 201, 203, 203, 213, 214, 221, 226, 235, 244, 275, 286], "ζ = 1/2*": [-35, 20, 31, 34, 40, 42, 43, 55, 61, 64, 68, 74, 76, 87, 116, 130, 132, 141, 146, 158, 176, 190, 196, 205, 208, 213, 221, 221, 230, 235, 239, 270, 286], "ζ = 1": [-48, 27, 31, 34, 37, 38, 43, 49, 57, 68, 69, 74, 79, 97, 103, 120, 126, 139, 145, 159, 160, 198, 201, 202, 207, 215, 218, 229, 230, 235, 238, 268, 285]}, "(0, 0, ζ)": {"ζ = 0": [-48, 0, 0, 0, 41, 42, 44, 44, 49, 68, 76, 87, 93, 109, 111, 113, 129, 140, 149, 150, 165, 192, 197, 201, 203, 212, 214, 221, 226, 235, 242, 273, 275], "ζ = 1/4*": [-36, 19, 24, 32, 39, 41, 42, 44, 48, 66, 78, 84, 96, 109, 111, 116, 132, 137, 151, 157, 165, 188, 194, 203, 205, 210, 215, 223, 226, 233, 239, 273, 276], "ζ = 1/2": [-16, 31, 32, 33, 38, 42, 43, 44, 57, 66, 66, 79, 101, 108, 110, 117, 134, 135, 153, 163, 169, 187, 189, 206, 206, 209, 218, 224, 225, 231, 235, 274, 277]}}, "density_of_states": {"bin_width_cm-1": 20, "percent_of_modes": [1, 12, 10, 12, 5, 5, 7, 6, 4, 7, 12, 9, 4, 3, 2], "percent_imaginary": 2.9}, "mean_frequency_cm-1": null, "zero_point_energy_meV_per_atom": null, "vibrational_entropy_J_per_K_mol_atoms": null, "isochoric_heat_capacity_J_per_K_mol_atoms": null}, "ground_state": {"method": "r²SCAN+rVV10", "program": "our DFT code", "energy_above_hull_meV_per_atom": 68, "magnetic_order": "none"}, "notes_on_the_results": {"notes": ["For the interpolation, each force constant, apart from the dipoles' part, which is summed by Ewald's method, is shared among its pair's periodic images, with weights that fall as the seventh power of their distance, and the shares are then adjusted to meet Born and Huang's conditions of rotational invariance and zero stress. That leaves the modes at the superlattice's own wavevectors as they were calculated.", "There are imaginary modes at 6 of the 6 wavevectors that were calculated. The lowest calculated mode is 48i cm⁻¹ at Γ. It has 67% of its kinetic energy on S, 20% on Sb and 13% on Tl. S moves furthest. So the crystal would distort at 0 K, unless zero-point motion prevents it. Heat can make such a structure stable, which harmonic phonons can't show.", "The sums over the modes don't count as values, since they need every mode to be real. With every imaginary mode, which is 2.9% of all, taken as a real one of the same size, the sums over the zone give a mean frequency of 134 cm⁻¹, a zero-point energy of 25.0 meV per atom, and at 298 K an entropy of 42.3 and a heat capacity of 23.8 J/(K·mol of atoms).", "The dispersion's lines are in the reciprocal axes of the conventional cell, and run from Γ up to the wave that doubles the primitive cell. A point with * is interpolated, which is least sure for the lowest branches, and can make a real mode imaginary, or an imaginary one real. At ζ = 0 the longitudinal modes have their shift for that direction.", "The remaining notes are on the crystal's structure and ground state.", "Its Ce comes out tetravalent, with no moment, which is doubtful in a compound without N, O, F or Cl: in our tests Ce was trivalent in all 30 such compounds that had a gap and a measured structure, though most of their formulas ask for that. So the real crystal, if it exists, may have moments on Ce, and then a narrower gap or none, whatever the method's usual error."]}, "run_times": {"this_property": ["Our DFT code, r²SCAN+rVV10 single point, 90 runs: from 12 s (11 atoms, 192 k-points) to 2.0 min (22 atoms, 96 k-points) on 16 vCPUs, summing to 62 min.", "Our DFT code, r²SCAN DFPT permittivity and Born charges with their ground state (11 atoms, 135 k-points, 240-point k-mesh for the field's response in a reduced basis, 672-point k-mesh for the sum of the electric susceptibility): 4.3 min on 16 vCPUs (AMD EPYC).", "phonopy, phonon spectrum and thermal properties from given force constants (11 atoms): 4 s on 4 vCPUs (AMD EPYC).", "phonopy, phonon spectrum and thermal properties from given force constants (11 atoms): 27 s on 1 vCPU (Intel Xeon).", "phonopy, phonon density of states from given force constants (11 atoms): 10 s on 1 vCPU (Intel Xeon).", "phonopy, phonon dispersion from given force constants (11 atoms): 1 s on 1 vCPU (Intel Xeon).", "Together these used 18 vCPU-hours."]}}